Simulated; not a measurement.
{"formula": "Y2RhAl3", "space_group": "R-3m", "property": "electric field gradients and quadrupole couplings", "method": {"name": "r²SCAN", "program": "dft", "known_error": "In our tests on 74 crystals, 83 quadrupole couplings of various elements lay typically 10% from the measured ones, and within 25% four times in five, though small ones can be far off."}, "notes": ["The gradients are for atoms at rest. Vzz is the tensor's principal value of largest size. A coupling is the size of eQVzz/h, for the isotope's tabulated quadrupole moment Q (Stone, IAEA, INDC(NDS)-0833, 2021)."], "caution": "Some of these results are doubtful; see the notes after them.", "values": {"sites": {"Y": {"Vzz_1e21_V_per_m2": 3.63, "asymmetry": 0.0}, "Rh": {"Vzz_1e21_V_per_m2": 2.47, "asymmetry": 0.0}, "Al": {"Vzz_1e21_V_per_m2": -1.28, "asymmetry": 0.9, "Vzz_axis": "along c", "isotope": "27Al", "quadrupole_coupling_size_MHz": 4.54, "highest_NQR_line_MHz": 1.22}}}, "structure": {"cell": {"a": 5.493, "c": 13.168}, "sites": [["Y", "6c", 0, 0, 0.3747], ["Rh", "3a", 0, 0, 0], ["Al", "9d", 0.5, 0, 0.5]], "relaxed_in": "r²SCAN", "starting_structure": "a calculated one from the Alexandria database"}, "ground_state": {"method": "r²SCAN", "program": "dft", "energy_above_hull_meV_per_atom": 24, "magnetic_order": "none"}, "notes_on_the_results": {"notes": ["By Löwdin's projections, Al's p orbital along the axis of Vzz holds 0.89 electrons, and the two across it 0.76 each on average. These counts move charge from anions to cations, so they compare only between sites with like neighbours, and to about 0.03 electron. In our tests an imbalance of under 0.2 electron followed the gradient poorly.", "At Y and Rh, a coarser mesh of k-points may change the gradient by up to a quarter, or by 0.04 × 10²¹ V/m² where it is small.", "Where the asymmetry is near 1, Vzz's sign and axis say little.", "The remaining notes are on the crystal's structure and ground state.", "The crystal lies 24 meV per atom above another structure of this formula, one from Alexandria in space group P6_3/mmc."]}, "run_times": {"this_property": ["r²SCAN single point with electric field gradients (6 atoms, 15×15×15 k-mesh): 6 s on 16 vCPUs (AMD EPYC).", "r²SCAN single point with electric field gradients (6 atoms, 12×12×12 k-mesh): 27 s on 4 vCPUs (Intel Xeon).", "r²SCAN single point (6 atoms, 9×9×9 k-mesh): 19 s on 4 vCPUs (Intel Xeon).", "Together these used 4.7 vCPU-minutes."]}}